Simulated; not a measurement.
{"formula": "RbRe3Br10", "space_group": "C2/m", "property": "electric field gradients and quadrupole couplings", "method": {"name": "r²SCAN+rVV10", "program": "dft", "known_error": "In our tests on 74 crystals, 83 quadrupole couplings of various elements lay typically 10% from the measured ones, and within 25% four times in five, though small ones can be far off."}, "notes": ["The gradients are for atoms at rest. Vzz is the tensor's principal value of largest size. A coupling is the size of eQVzz/h, for the isotope's tabulated quadrupole moment Q (Stone, IAEA, INDC(NDS)-0833, 2021). A site's number counts its element's sites in the structure's order. The gradients are calculated with harder PAW data than usual, which can change the gradients at elements other than Re by about a tenth.", "Spin–orbit coupling is left out, which can move the gradients at and beside Re. In our tests it moved some heavy elements' by next to nothing, and Bi's in Bi₂Se₃ by over half."], "caution": "Some of these results are doubtful; see the notes after them.", "values": {"sites": {"Rb": {"Vzz_1e21_V_per_m2": 3.39, "asymmetry": 0.2, "isotope": "87Rb", "quadrupole_coupling_size_MHz": 11.0, "highest_NQR_line_MHz": 5.52}, "Re1": {"Vzz_1e21_V_per_m2": 6.2, "asymmetry": 0.48, "Vzz_axis": "along b (towards a neighbouring Br)", "isotope": "187Re", "quadrupole_coupling_size_MHz": 291, "highest_NQR_line_MHz": 83.7}, "Re2": {"Vzz_1e21_V_per_m2": 15.8, "asymmetry": 0.62, "Vzz_axis": "at 29° to its shortest bond (to Re)", "isotope": "187Re", "quadrupole_coupling_size_MHz": 739, "highest_NQR_line_MHz": 208}, "Br1": {"Vzz_1e21_V_per_m2": 37.5, "asymmetry": 0.27, "isotope": "79Br", "quadrupole_coupling_size_MHz": 280, "highest_NQR_line_MHz": 142}, "Br2": {"Vzz_1e21_V_per_m2": 33.8, "asymmetry": 0.21, "isotope": "79Br", "quadrupole_coupling_size_MHz": 252, "highest_NQR_line_MHz": 127}, "Br3": {"Vzz_1e21_V_per_m2": -46.9, "asymmetry": 0.72, "isotope": "79Br", "quadrupole_coupling_size_MHz": 350, "highest_NQR_line_MHz": 189}, "Br4": {"Vzz_1e21_V_per_m2": 37.2, "asymmetry": 0.36, "isotope": "79Br", "quadrupole_coupling_size_MHz": 278, "highest_NQR_line_MHz": 142}, "Br5": {"Vzz_1e21_V_per_m2": 36.2, "asymmetry": 0.1, "isotope": "79Br", "quadrupole_coupling_size_MHz": 271, "highest_NQR_line_MHz": 136}, "Br6": {"Vzz_1e21_V_per_m2": 29.6, "asymmetry": 0.85, "isotope": "79Br", "quadrupole_coupling_size_MHz": 221, "highest_NQR_line_MHz": 123}, "Br7": {"Vzz_1e21_V_per_m2": -42.7, "asymmetry": 0.78, "isotope": "79Br", "quadrupole_coupling_size_MHz": 319, "highest_NQR_line_MHz": 175}}}, "structure": {"cell": {"a": 14.576, "b": 10.967, "c": 10.185, "beta": 92.38}, "sites": [["Rb", "4g", 0, 0.2139, 0], ["Re", "4i", 0.2363, 0, 0.8147], ["Re", "8j", 0.2016, 0.3899, 0.3702], ["Br", "4i", 0.071, 0, 0.7447], ["Br", "4i", 0.1579, 0, 0.053], ["Br", "4i", 0.3588, 0, 0.4311], ["Br", "4i", 0.3732, 0, 0.9685], ["Br", "8j", 0.0446, 0.3442, 0.2952], ["Br", "8j", 0.1572, 0.1611, 0.4949], ["Br", "8j", 0.2361, 0.2331, 0.8197]], "relaxed_in": "r²SCAN+rVV10", "starting_structure": "a calculated one from the Materials Project"}, "ground_state": {"method": "r²SCAN+rVV10", "program": "dft", "energy_above_hull_meV_per_atom": 18, "magnetic_order": "none"}, "notes_on_the_results": {"notes": ["By Löwdin's projections, Re1's d orbitals hold 5.62 electrons, and dxy + dx²−y² − (dxz + dyz)/2 − dz² is −0.09, with z along the axis of Vzz; Re2's d orbitals hold 5.66 electrons, and dxy + dx²−y² − (dxz + dyz)/2 − dz² is −0.02, with z along the axis of Vzz. These counts move charge from anions to cations, so they compare only between sites with like neighbours, and to about 0.03 electron. A positive imbalance makes Vzz more positive, but uneven p orbitals, which aren't counted, often outweigh it.", "Where the asymmetry is near 1, Vzz's sign and axis say little.", "The remaining notes are on the crystal's structure and ground state.", "At its size, the gap in r²SCAN+rVV10 is typically 20 to 40% too narrow, by our tests, and can be under half the real one."]}, "run_times": {"this_property": ["r²SCAN+rVV10 single point with electric field gradients (28 atoms, 48 k-points, 800 eV cutoff): 1.8 min on 16 vCPUs (AMD EPYC).", "r²SCAN+rVV10 single point (28 atoms, 48 k-points): 28 s on 16 vCPUs (AMD EPYC).", "Together these used 35 vCPU-minutes."]}}